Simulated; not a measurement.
{"formula": "YAgNiF6", "space_group": "P-31c", "property": "band gap and magnetic moments under pressure", "method": {"name": "r²SCAN+U (U = 2.4 eV on Ni), from cells of slightly less and more volume with the shape and atoms relaxed, at 0 K", "program": "dft", "known_error": "In our tests of r²SCAN on nine mostly stiff crystals without moments, the gap's dE/d ln V was on average 1.0 eV from the measured one and its dE/dP 7 meV per GPa, though a soft crystal's error per GPa can be many times that, and those tests say nothing of a magnet's slopes."}, "notes": ["The remaining notes are on the crystal's structure and ground state.", "In our tests on five chlorides and bromides, the gap in r²SCAN with a U was up to 1.5 eV too narrow. We have tested no fluoride, whose gap may be several eV too narrow.", "r²SCAN+U can choose the wrong magnetic order, or give one to a crystal that really has none."], "caution": "The crystal's structure or ground state is in some doubt; see the notes after the results.", "values": {"gap_slope_with_pressure_meV_per_GPa": -51.2, "gap_slope_with_log_volume_eV": 1.92, "least_direct_gap_slope_with_log_volume_eV": 1.92, "log_moment_slope_with_log_volume": 0.01, "hydrostatic_bulk_modulus_GPa": 37.4}, "structure": {"cell": {"a": 5.65, "c": 9.683}, "sites": [["Ag", "2b", 0, 0, 0], ["Y", "2c", "1/3", "2/3", 0.25], ["Ni", "2d", "2/3", "1/3", 0.25], ["F", "12i", 0.0227, 0.3776, 0.6379]], "relaxed_in": "r²SCAN+U (U = 2.4 eV on Ni)", "starting_structure": "a calculated one from the Alexandria database"}, "ground_state": {"method": "r²SCAN+U", "program": "dft", "energy_above_hull_meV_per_atom": 120, "band_gap_eV": 3.28, "magnetic_order": "antiferromagnetic", "kind_of_order_is_decided_in_this_method": false}, "notes_on_the_results": {"notes": ["With 2% less and more volume (steps of 0.02 in ln V), and the shape and atoms relaxed, in the same magnetic order, the pressure changes by +0.78 and −0.72 GPa, which is a bulk modulus of 37.4 GPa. Each 1% of volume changes a by −0.01% and c by 1.03%.", "The r²SCAN+U gap changes by −36 meV when squeezed and by +41 meV when stretched, so dE/d ln V is 1.92 eV and dE/dP is −51.2 meV per GPa.", "The least direct gap changes by −36 meV when squeezed and by +41 meV when stretched, so its dE/d ln V is 1.92 eV and its dE/dP is −51.3 meV per GPa.", "The integral of the spin density's size, which is 0.23 μB per atom, changes by −0.01% when squeezed and by +0.01% when stretched, so d ln m/d ln V is 0.01.", "The remaining notes are on the crystal's structure and ground state.", "The magnetic order is undecided, since the lowest states are too close to rank with confidence.", "The gap depends on the order: in r²SCAN+U and on the same k-points, another state, with a net moment of 2.0 μB per formula unit, has a gap that is 0.06 eV narrower."]}, "run_times": {"this_property": ["r²SCAN+U relaxation in a fixed cell, 5 runs (18 atoms, 196 k-points, spin-polarised): from 20 s (1 step) to 45 s (4 steps) on 16 vCPUs (AMD EPYC), summing to 2.5 min.", "r²SCAN+U single point with band energies, 3 runs (18 atoms, 196 k-points, bands at 32 k-points, spin-polarised): 16 to 20 s each on 16 vCPUs (AMD EPYC), summing to 53 s.", "Together these used 54 vCPU-minutes."]}}